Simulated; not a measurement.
{"film": "amorphous In–Ga–Zn oxide (In:Ga:Zn = 1:2:1)", "defect": "an oxygen vacancy", "series": "Oxygen vacancies in amorphous In–Ga–Zn oxide (In:Ga:Zn = 1:2:1), from site to site", "method": "Plane-wave PAW DFT in our DFT code, at the one k-point (¼, ¼, ¼) and at the film's own fixed lattice. r²SCAN found the structures, with the middle of a smooth cutoff at 330 eV in the searches and then at 540 eV. HSE06, DD-PBE0 and HISS are single points at those structures, at 510 eV. DD-PBE0 has 1/ε∞ = 0.287 of exact exchange, by the film's calculated ε∞, and HISS is a double range-separated hybrid. An even number of electrons was relaxed without spin, and then tested for a lower magnetic state in r²SCAN, but in the hybrids only at saddles with a narrow gap. \"HSE06, relaxed\" is no single point, but has each structure converged again in HSE06. At each charge DFT relaxed starting structures about the site, and for a full shell that stayed there a learned potential proposed more. The lowest form at the site was taken, which needn't be the lowest in the cell. Where hops were searched, it then settled, step by step, into any lower minimum that it reaches with its electrons kept, either over less than 0.2 eV or, if that minimum is no hop away, by a way no higher than its lowest hop. Values are for the settled form unless they say otherwise. A vacancy lies at that O site of the perfect film which is left over when all O are matched to those by the least movement, so it can move while trapped electrons stay on some of the same metals. An ionised one often settles at another site, and its main level then includes that move. Annealing, which wasn't done, would let an ionised one find lower sites and the glass close up further about it, and so raise its levels. A formation energy has the Fermi level at the conduction edge, counts O from ½O₂ and H from ½H₂ at rest, and has Kumagai and Oba's correction for a charge's images. A level (q/q′) is the Fermi level at which those charges tie. Levels are counted from the same method's conduction edge in the perfect cell, with its atoms at rest, so a negative one is in the gap and a positive one in the band. That edge is at Γ, from a 2×2×2 mesh. Electrons that spread over more than a quarter of the atoms are the band's, and give no value. Atoms' shares and charges, lengths and harmonic wavenumbers are r²SCAN's. A free energy adds the ideal gas and three modes for each atom that comes or goes, and no other change in the film's vibrations or edges. To see whether the glass itself had relaxed, each full shell's form was undone, with any missing O put back in the best of up to 25 holes. A form one hop away wasn't, and may include such a gain. It's the end of one of the lowest few hops, and others may end lower. In, Ga and Zn count as bonded to O within 2.65, 2.35 and 2.5 Å, and to H within 2.45, 2.2 and 2.25. A bond to O is broken or made if it passes that by 0.15 Å on both sides. Coordinates are in Å from the O, the vacant site, the H or the middle of two H.", "film's_making": "The film is modelled by 8 cubic, periodic and stoichiometric cells of 171 atoms, with no surface and no hydrogen of their own. A learned potential cooled each from a melt, at 10 K/ps from 1,900 to 700 K, at no pressure. r²SCAN relaxed the cells to zero pressure, though a cube keeps a shear stress of about 1 GPa, and aged them: it put a vacancy (neutral, and +2) or a proton at each O, or a hydride beside each metal atom, relaxed, undid that and relaxed again, and kept any form that was over 0.04 eV lower with no O–O or metal–metal bond. A wider search can still find lower ones. A sputtered or ALD film isn't made so, and its structure may differ.", "known_errors": "At 34 sites r²SCAN's search was repeated with twice the effort and another seed. Of their 60 forms, 49 kept their energy within 0.05 eV. Seven came out lower, by up to 0.4 eV (about 30% of r²SCAN's gap), and four higher, by up to 0.75. Forms in five compositions were relaxed again in cells eight times as large, in r²SCAN at the lower cutoff and with no new search. Some bare vacancies then gave their electrons to the band, and fell by 0.4 to 1.5 eV (30% of r²SCAN's gap or more), so the small cell can hold forms that a film wouldn't. They were all three neutral ones whose filled level lay within 0.3 eV of the conduction edge, three of 13 from there to 0.7, and seven of nine at +1 within 0.6, but none of 13 deeper forms. With electrons kept at the defect, 39 levels moved by 0.05 eV (root mean square; 4% of that gap), and 81 formation energies by 0.06, but 20 others, in which more than five atoms move over 0.5 Å, by 0.18 (15%). At the same structures, 16 r²SCAN levels differed in VASP by 0.04 eV, and 40 formation energies by 0.07 (root mean squares; 3 and 5% of the gap). From each method's conduction edge, 29 levels lay on average 0.57 eV higher in r²SCAN than in the RPA with G₀W₀'s edge, and 0.40 higher in HSE06 (19 and 14% of G₀W₀'s gap). DD-PBE0's and HISS's differed from the RPA's by 2 and 5% of it (root mean squares), though their gaps are 17% wider. Where the ionised vacancy barely stays at its site, how far it settles depends on the search. ", "lab_check": "We found no measured thermodynamic level or formation energy of this defect in an amorphous film, so those and their trends with composition are unchecked. In crystalline ZnO, each method makes the vacancy deep, with no stable +1 charge, as is observed. Its filled level's depth there was 32% (1.0 eV) less than its absorption peak's energy in HSE06, which misses our bar of 0.8 eV, and 9 to 11% less in DD-PBE0 and HISS. With no bar set, 53 neutral vacancies' filled levels in amorphous InGaZnO₄ were compared with the mean optical depths of states in two sorts of transistor, which were put down to vacancies only by comparison with DFT. On average HSE06's were 17 and 31% too shallow, DD-PBE0's 36 and 13% too deep, and HISS's within 15%. HSE06's gap of amorphous InGaZnO₄ is 21% under measured ones, and DD-PBE0's and HISS's are 8 to 9% over.", "cell": {"atoms": "In18 Ga36 Zn18 O99", "side_Å": 13.03, "film's_density_g/cm³": 5.66}, "site": "cell 5, site 163 (InGaZn), an O that was chosen at random, apart from its cell's others, but its defect then led to a lower form of the cell, in which it needn't be a typical one", "that_O_in_the_perfect_film": {"its_metals_(and_how_many_O_each_has)": "Ga at 1.84 Å (4 O), Zn at 2.01 Å (4 O), In at 2.18 Å (5 O)", "Bader_charge_e": -1.3, "electron's_potential_energy_over_the_mean_at_O_eV": 0.21, "atoms_within_3.5_Å_xyz": "O 0.00 0.00 0.00; Ga -1.62 -0.85 0.21; Zn 0.07 2.00 0.15; In 1.63 -0.26 -1.41; O 1.88 1.78 -0.65; O -2.17 -0.52 -1.61; O -1.54 -2.62 0.61; O -2.67 -0.14 1.62; Zn 2.21 -2.02 1.09; O 0.45 -1.03 -3.01; Ga -1.09 -0.02 -3.08; O -0.57 2.70 1.83; O 2.42 -2.16 -0.90; O 3.17 -0.20 1.12"}, "cell's_gap_eV": {"r²SCAN": 1.67, "HSE06": 2.82, "DD-PBE0": 3.89, "HISS": 3.73, "HSE06, relaxed": 2.89}, "calculated_static_permittivity_in_the_correction": 12.2, "charges": [{"charge": "+2", "starting_structures": "26", "film's_change": {"furthest_move": "Ga by 1.03 Å", "move_over_0.5_Å": "1 Ga, 2 O, 1 Zn and 1 In", "bonds_made": "1 Ga–O and 1 Zn–O"}, "atoms_within_3.5_Å_xyz": "O 1.77 1.42 -0.81; Zn 0.54 2.48 0.24; O -2.13 -0.43 -1.47; In 2.01 -0.40 -1.84; Ga -2.55 -1.28 0.16; O -1.54 -2.71 0.64; O 0.44 -1.11 -2.97; Ga -1.06 -0.02 -3.03; Zn 2.28 -2.07 1.07; O -0.55 2.71 1.80; O -2.87 -0.26 1.68; O 3.16 -0.26 1.11; O 2.52 -2.20 -0.96", "formation_energy_eV": {"r²SCAN": 3.93, "HSE06": 4.25, "DD-PBE0": 5.18, "HISS": 5.28, "HSE06, relaxed": 4.3}, "of_which_the_images'_correction_in_r²SCAN_eV": 0.43, "a_lower_form_one_hop_away": {"hop": "the vacancy moves", "barrier_in_r²SCAN_eV": 0.27, "formation_energy_eV": {"r²SCAN": 3.8, "HSE06": 4.13, "DD-PBE0": 5.08, "HISS": 5.19, "HSE06, relaxed": 4.11}}}, {"charge": "+1", "starting_structures": "3, of which 2 gave electrons to the conduction band", "trapped_electrons": {"of_the_highest_filled_level": "Ga with 3 O has 35% (and gains 0.51 e), Zn with 3 O has 5% (and gains 0.06 e)", "closest_of_those_metals": "Ga–Zn at 3.71 Å, against 3.31 in the perfect film"}, "film's_change": {"furthest_move": "O by 0.42 Å"}, "trapped_electrons'_Kohn–Sham_level_eV": {"r²SCAN": -0.79, "HSE06": -1.29, "DD-PBE0": -2.22, "HISS": -1.78, "HSE06, relaxed": -1.35}, "formation_energy_eV": {"r²SCAN": 4.57, "HSE06": 4.68, "DD-PBE0": 5.19, "HISS": 5.4, "HSE06, relaxed": 4.69}, "of_which_the_images'_correction_in_r²SCAN_eV": 0.13}, {"charge": "0", "starting_structures": "31, of which 3 gave electrons to the conduction band", "trapped_electrons": {"of_the_highest_filled_level": "Ga with 3 O has 27% (and gains 0.84 e), Zn with 3 O has 16% (and gains 0.30 e)", "closest_of_those_metals": "Ga–Zn at 2.71 Å, against 3.31 in the perfect film"}, "film's_change": {"furthest_move": "Ga by 0.37 Å"}, "atoms_within_3.5_Å_xyz": "Ga -1.42 -0.56 0.35; Zn -0.14 1.81 0.15; O 1.73 1.55 -0.67; In 1.82 -0.33 -1.61; O -2.09 -0.47 -1.57; O -1.47 -2.43 0.63; Zn 2.22 -2.06 1.11; O 0.47 -1.03 -3.03; O -2.75 -0.15 1.74; Ga -1.09 -0.01 -3.08; O -0.57 2.70 1.83; O 3.13 -0.24 1.14; O 2.45 -2.18 -0.91", "trapped_electrons'_Kohn–Sham_level_eV": {"r²SCAN": -1.05, "HSE06": -1.67, "DD-PBE0": -2.61, "HISS": -2.18, "HSE06, relaxed": -1.69}, "formation_energy_eV": {"r²SCAN": 4.15, "HSE06": 3.96, "DD-PBE0": 4.04, "HISS": 4.38, "HSE06, relaxed": 3.95}}], "level_(+2/0)_from_the_conduction_edge_eV": {"r²SCAN": 0.11, "HSE06": -0.14, "DD-PBE0": -0.57, "HISS": -0.45, "HSE06, relaxed": -0.18}, "that_level_with_the_lower_forms_one_hop_away_eV": {"r²SCAN": 0.17, "HSE06": -0.08, "DD-PBE0": -0.52, "HISS": -0.4, "HSE06, relaxed": -0.08}, "stable_charge_at_the_conduction_edge,_before_any_hop": {"r²SCAN": "+2", "HSE06": "0", "DD-PBE0": "0", "HISS": "0", "HSE06, relaxed": "0"}, "those_methods_agree_on_it": false, "levels_with_every_charge_at_the_chosen_site_eV": {"(+2/+1)": {"r²SCAN": 0.64, "HSE06": 0.44, "DD-PBE0": 0.01, "HISS": 0.12, "HSE06, relaxed": 0.39}, "(+1/0)": {"r²SCAN": -0.42, "HSE06": -0.72, "DD-PBE0": -1.15, "HISS": -1.02, "HSE06, relaxed": -0.74}}, "correlation_energy_U_there,_the_second_electron's_level_less_the_first's_eV": {"r²SCAN": -1.06, "HSE06": -1.15, "DD-PBE0": -1.17, "HISS": -1.14, "HSE06, relaxed": -1.12}, "notes": ["Adding this defect and undoing it lowered the cell by 0.05 eV in r²SCAN, so the search began again from the lower cell, in which the chosen O may have moved, and all values are counted from that."], "note_on_the_runs": "A run of rough relaxations has up to four, with the time of all and the steps of the longest.", "run_times": ["rough r²SCAN relaxations of a search, in our DFT code, 53 runs (170 to 171 atoms): 49 to 644 s each on 8 vCPUs (AMD EPYC, Intel Xeon).", "relaxations with a learned potential, and not DFT, 4 runs (170 atoms): 4 to 8 s each on one shared H100.", "r²SCAN relaxation and single point, in our DFT code, 5 runs (170 to 171 atoms): 167 to 352 s each on 8 vCPUs (AMD EPYC).", "single points in HSE06, DD-PBE0, HISS, with the search for lower states, in our DFT code, 4 runs (170 to 171 atoms): 38 to 109 s each on one H200.", "HSE06 relaxation and single point, in our DFT code, 4 runs (170 to 171 atoms): 20 to 53 s each on one H200.", "the molecule O₂ in each method, in our DFT code (2 atoms): 88 s on one H200.", "r²SCAN force constants by finite differences, in our DFT code (171 atoms): 210 s on 8 vCPUs (AMD EPYC).", "single points in r²SCAN, HSE06, DD-PBE0, HISS, with the search for lower states, in our DFT code (171 atoms): 132 s on one H200.", "single points in HSE06, with the search for lower states, in our DFT code (171 atoms): 35 s on one H200."]}